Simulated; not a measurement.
{"formula": "Ca5Ag2In", "space_group": "I4/mcm", "property": "electric field gradients and quadrupole couplings", "method": {"name": "r²SCAN", "program": "dft", "known_error": "In our tests on 74 crystals, 83 quadrupole couplings of various elements lay typically 10% from the measured ones, and within 25% four times in five, though small ones can be far off."}, "notes": ["The gradients are for atoms at rest. Vzz is the tensor's principal value of largest size. A coupling is the size of eQVzz/h, for the isotope's tabulated quadrupole moment Q (Stone, IAEA, INDC(NDS)-0833, 2021). A site's number counts its element's sites in the structure's order.", "Spin–orbit coupling is left out, which can move the gradients at and beside In. In our tests it moved some heavy elements' by next to nothing, and Bi's in Bi₂Se₃ by over half."], "caution": "Some of these results are doubtful; see the notes after them.", "values": {"sites": {"Ca1": {"Vzz_1e21_V_per_m2": 0.58, "asymmetry": 0.0, "isotope": "43Ca", "quadrupole_coupling_size_MHz": 0.573, "highest_NQR_line_MHz": 0.123}, "Ca2": {"Vzz_1e21_V_per_m2": 0.7, "asymmetry": 0.82, "isotope": "43Ca", "quadrupole_coupling_size_MHz": 0.69, "highest_NQR_line_MHz": 0.137}, "Ag": {"Vzz_1e21_V_per_m2": -5.78, "asymmetry": 0.26}, "In": {"Vzz_1e21_V_per_m2": 1.97, "asymmetry": 0.0, "Vzz_axis": "along c (towards a neighbouring Ca)", "isotope": "115In", "quadrupole_coupling_size_MHz": 36.8, "highest_NQR_line_MHz": 6.13}}}, "structure": {"cell": {"a": 8.099, "c": 14.828}, "sites": [["Ca", "4c", 0, 0, 0], ["Ca", "16l", 0.1706, 0.6706, 0.1433], ["Ag", "8h", 0.3772, 0.8772, 0], ["In", "4a", 0, 0, 0.25]], "relaxed_in": "r²SCAN", "starting_structure": "a calculated one from the Alexandria database"}, "ground_state": {"method": "r²SCAN", "program": "dft", "energy_above_hull_meV_per_atom": 0, "magnetic_order": "none"}, "notes_on_the_results": {"notes": ["At In, a coarser mesh of k-points changes the gradient by 7%.", "By Löwdin's projections, In's p orbital along the axis of Vzz holds 1.02 electrons, and the two across it 1.06 each on average. These counts move charge from anions to cations, so they compare only between sites with like neighbours, and to about 0.03 electron. In our tests an imbalance of under 0.2 electron followed the gradient poorly.", "At Ca1, Ca2 and Ag, a coarser mesh of k-points may change the gradient by up to a quarter, or by 0.04 × 10²¹ V/m² where it is small.", "Where the asymmetry is near 1, Vzz's sign and axis say little."]}, "run_times": {"this_property": ["r²SCAN single point with electric field gradients, 2 runs (16 atoms): 11 s (200 k-points) and 15 s (432 k-points) on 16 vCPUs (AMD EPYC).", "r²SCAN single point (16 atoms, 200 k-points): 17 s on 16 vCPUs (AMD EPYC).", "Together these used 11 vCPU-minutes."]}}